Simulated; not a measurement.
{"formula": "Y2W4Al3C3", "space_group": "C2/c", "property": "electric field gradients and quadrupole couplings", "method": {"name": "r²SCAN", "program": "dft", "known_error": "In our tests on 74 crystals, 83 quadrupole couplings of various elements lay typically 10% from the measured ones, and within 25% four times in five, though small ones can be far off."}, "notes": ["The gradients are for atoms at rest. Vzz is the tensor's principal value of largest size. A coupling is the size of eQVzz/h, for the isotope's tabulated quadrupole moment Q (Stone, IAEA, INDC(NDS)-0833, 2021). A site's number counts its element's sites in the structure's order.", "Spin–orbit coupling is left out, which can move the gradients at and beside W. In our tests it moved some heavy elements' by next to nothing, and Bi's in Bi₂Se₃ by over half.", "We haven't compared a gradient at W1 and W2 with measurement, so the known error doesn't cover it."], "values": {"sites": {"Y": {"Vzz_1e21_V_per_m2": -2.97, "asymmetry": 0.71}, "W1": {"Vzz_1e21_V_per_m2": -7.67, "asymmetry": 0.34}, "W2": {"Vzz_1e21_V_per_m2": -7.98, "asymmetry": 0.36}, "Al1": {"Vzz_1e21_V_per_m2": -2.58, "asymmetry": 0.04, "Vzz_axis": "at 90° to its shortest bond (to Al)", "isotope": "27Al", "quadrupole_coupling_size_MHz": 9.14, "highest_NQR_line_MHz": 2.74}, "Al2": {"Vzz_1e21_V_per_m2": -2.75, "asymmetry": 0.17, "Vzz_axis": "at 90° to its shortest bond (to Al)", "isotope": "27Al", "quadrupole_coupling_size_MHz": 9.77, "highest_NQR_line_MHz": 2.91}, "C1": {"Vzz_1e21_V_per_m2": 1.47, "asymmetry": 0.38}, "C2": {"Vzz_1e21_V_per_m2": -0.92, "asymmetry": 0.44}}}, "structure": {"cell": {"a": 9.517, "b": 5.499, "c": 14.118, "beta": 103.59}, "sites": [["Y", "8f", 0.0386, 0.0805, 0.8808], ["W", "8f", 0.1097, 0.4016, 0.0768], ["W", "8f", 0.2305, 0.4244, 0.423], ["Al", "4e", 0, 0.4195, 0.25], ["Al", "8f", 0.2478, 0.1597, 0.2519], ["C", "4c", 0.25, 0.25, 0], ["C", "8f", 0.0872, 0.2606, 0.4999]], "relaxed_in": "r²SCAN", "starting_structure": "a calculated one from the Open Quantum Materials Database"}, "ground_state": {"method": "r²SCAN", "program": "dft", "energy_above_hull_meV_per_atom": 0, "magnetic_order": "none"}, "notes_on_the_results": {"notes": ["By Löwdin's projections, Al1's p orbital along the axis of Vzz holds 0.98 electrons, and the two across it 0.74 each on average; Al2's p orbital along the axis of Vzz holds 0.99 electrons, and the two across it 0.75 each on average. These counts move charge from anions to cations, so they compare only between sites with like neighbours, and to about 0.03 electron. In our tests such counts followed large changes of a gradient, but not always those of about 10%.", "At Y, W1, W2, C1 and C2, a coarser mesh of k-points may change the gradient by up to a quarter, or by 0.04 × 10²¹ V/m² where it is small."]}, "run_times": {"this_property": ["r²SCAN single point with electric field gradients, 2 runs (24 atoms): 18 s (243 k-points) and 33 s (576 k-points) on 16 vCPUs (AMD EPYC).", "r²SCAN single point (24 atoms, 243 k-points): 27 s on 16 vCPUs (AMD EPYC).", "Together these used 21 vCPU-minutes."]}}